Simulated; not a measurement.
{"formula": "Cu3Fe4V6O24", "space_group": "P-1", "property": "electric field gradients and quadrupole couplings", "method": {"name": "r²SCAN+U (U = 3 eV on Cu, 2.5 eV on Fe and 1 eV on V)", "program": "dft", "known_error": "In our tests on 74 crystals, none a known magnet or with a U, 83 quadrupole couplings lay typically 10% from the measured ones, but small ones can be far off, and in four salts with nearly degenerate d orbitals Fe's Mössbauer splittings were mostly 1.6 to 3 times too large."}, "notes": ["The gradients are for atoms at rest. Vzz is the tensor's principal value of largest size. A coupling is the size of eQVzz/h, for the isotope's tabulated quadrupole moment Q (Stone, IAEA, INDC(NDS)-0833, 2021). A site's number counts its element's sites in the structure's order.", "The gradients are those of the magnetic state, whose order, uneven filling of the orbitals or slight distortion can give a site a gradient or an asymmetry that the structure's symmetry forbids. Where it makes a site's atoms differ, the largest is given. An NQR line leaves out the hyperfine field of that order, which would split it.", "The remaining notes are on the crystal's structure and ground state.", "In our tests on ten oxides and oxychlorides of divalent Cu, the gap in r²SCAN with a U missed measured ones by 0.4 eV on average, and was from 1.0 too narrow to 0.4 too wide.", "r²SCAN+U can choose the wrong magnetic order, or give one to a crystal that really has none.", "Where Cu is beyond divalent, the gap and the moments can be false: r²SCAN with a U gave both to LaCuO₃, whose films are paramagnetic metals (Wang et al., arXiv:2504.07369, 2025)."], "caution": "Some of these results are doubtful; see the notes after them.", "structure": {"cell": {"a": 6.575, "b": 8.037, "c": 9.766, "alpha": 106.22, "beta": 103.91, "gamma": 102.19}, "sites": [["Cu", "1a", 0, 0, 0], ["Cu", "2i", 0.2766, 0.7916, 0.2886], ["Fe", "2i", 0.0432, 0.7061, 0.5108], ["Fe", "2i", 0.3797, 0.4477, 0.1094], ["V", "2i", 0.1083, 0.6037, 0.8364], ["V", "2i", 0.2213, 0.1548, 0.7709], ["V", "2i", 0.4097, 0.2309, 0.377], ["O", "2i", 0.0044, 0.2126, 0.6693], ["O", "2i", 0.0754, 0.5579, 0.6459], ["O", "2i", 0.1252, 0.5209, 0.149], ["O", "2i", 0.1293, 0.8183, 0.92], ["O", "2i", 0.1835, 0.9385, 0.6853], ["O", "2i", 0.2088, 0.1915, 0.955], ["O", "2i", 0.2355, 0.2796, 0.4731], ["O", "2i", 0.2996, 0.0153, 0.2532], ["O", "2i", 0.3312, 0.5379, 0.9246], ["O", "2i", 0.3413, 0.7373, 0.49], ["O", "2i", 0.44, 0.3671, 0.2724], ["O", "2i", 0.4757, 0.2694, 0.7699]], "relaxed_in": "r²SCAN+U (U = 3 eV on Cu, 2.5 eV on Fe and 1 eV on V)", "starting_structure": "a measured one from the Crystallography Open Database"}, "values": {"sites": {"Cu1": {"Vzz_1e21_V_per_m2": -16.3, "asymmetry": 0.05, "Vzz_axis": "at 89° to its shortest bond (to O)", "isotope": "63Cu", "quadrupole_coupling_size_MHz": 86.6, "highest_NQR_line_MHz": 43.3}, "Cu2": {"Vzz_1e21_V_per_m2": 20.7, "asymmetry": 0.74, "Vzz_axis": "towards a neighbouring O", "isotope": "63Cu", "quadrupole_coupling_size_MHz": 110, "highest_NQR_line_MHz": 59.8}, "Fe1": {"Vzz_1e21_V_per_m2": -5.41, "asymmetry": 0.29}, "Fe2": {"Vzz_1e21_V_per_m2": 4.38, "asymmetry": 0.58}, "V1": {"Vzz_1e21_V_per_m2": 2.3, "asymmetry": 0.5, "isotope": "51V", "quadrupole_coupling_size_MHz": 2.89, "highest_NQR_line_MHz": 0.603}, "V2": {"Vzz_1e21_V_per_m2": 1.56, "asymmetry": 0.83, "isotope": "51V", "quadrupole_coupling_size_MHz": 1.96, "highest_NQR_line_MHz": 0.389}, "V3": {"Vzz_1e21_V_per_m2": -0.93, "asymmetry": 0.64, "isotope": "51V", "quadrupole_coupling_size_MHz": 1.17, "highest_NQR_line_MHz": 0.239}, "O1": {"Vzz_1e21_V_per_m2": -5.21, "asymmetry": 0.31, "isotope": "17O", "quadrupole_coupling_size_MHz": 3.22, "highest_NQR_line_MHz": 0.95}, "O2": {"Vzz_1e21_V_per_m2": -3.33, "asymmetry": 0.84, "isotope": "17O", "quadrupole_coupling_size_MHz": 2.06, "highest_NQR_line_MHz": 0.56}, "O3": {"Vzz_1e21_V_per_m2": -2.77, "asymmetry": 0.75, "isotope": "17O", "quadrupole_coupling_size_MHz": 1.71, "highest_NQR_line_MHz": 0.472}, "O4": {"Vzz_1e21_V_per_m2": 4.36, "asymmetry": 0.05, "isotope": "17O", "quadrupole_coupling_size_MHz": 2.7, "highest_NQR_line_MHz": 0.809}, "O5": {"Vzz_1e21_V_per_m2": 3.03, "asymmetry": 0.28, "isotope": "17O", "quadrupole_coupling_size_MHz": 1.87, "highest_NQR_line_MHz": 0.554}, "O6": {"Vzz_1e21_V_per_m2": -4.87, "asymmetry": 0.38, "isotope": "17O", "quadrupole_coupling_size_MHz": 3.01, "highest_NQR_line_MHz": 0.88}, "O7": {"Vzz_1e21_V_per_m2": 3.83, "asymmetry": 0.33, "isotope": "17O", "quadrupole_coupling_size_MHz": 2.37, "highest_NQR_line_MHz": 0.697}, "O8": {"Vzz_1e21_V_per_m2": 4.28, "asymmetry": 0.83, "isotope": "17O", "quadrupole_coupling_size_MHz": 2.65, "highest_NQR_line_MHz": 0.72}, "O9": {"Vzz_1e21_V_per_m2": -4.69, "asymmetry": 0.5, "isotope": "17O", "quadrupole_coupling_size_MHz": 2.91, "highest_NQR_line_MHz": 0.835}, "O10": {"Vzz_1e21_V_per_m2": -3.93, "asymmetry": 0.43, "isotope": "17O", "quadrupole_coupling_size_MHz": 2.43, "highest_NQR_line_MHz": 0.705}, "O11": {"Vzz_1e21_V_per_m2": 4.26, "asymmetry": 0.28, "isotope": "17O", "quadrupole_coupling_size_MHz": 2.64, "highest_NQR_line_MHz": 0.78}, "O12": {"Vzz_1e21_V_per_m2": -3.69, "asymmetry": 0.77, "isotope": "17O", "quadrupole_coupling_size_MHz": 2.28, "highest_NQR_line_MHz": 0.627}}}, "ground_state": {"method": "r²SCAN+U", "program": "dft", "energy_above_hull_meV_per_atom": 0, "magnetic_order": "antiferromagnetic"}, "notes_on_the_results": {"notes": ["By Löwdin's projections, Cu1's d orbitals hold 9.22 electrons, and dxy + dx²−y² − (dxz + dyz)/2 − dz² is −0.68, with z along the axis of Vzz; Cu2's d orbitals hold 9.22 electrons, and dxy + dx²−y² − (dxz + dyz)/2 − dz² is +0.58, with z along the axis of Vzz. These counts move charge from anions to cations, so they compare only between sites with like neighbours, and to about 0.03 electron. A positive imbalance makes Vzz more positive, but uneven p orbitals, which aren't counted, often outweigh it.", "Where the asymmetry is near 1, Vzz's sign and axis say little.", "The remaining notes are on the crystal's structure and ground state.", "The electrons with a U may settle in several states, and this is the lowest that a search found in this cell."]}, "run_times": {"this_property": ["r²SCAN+U single point with electric field gradients (74 atoms, 48 k-points, spin-polarised): 4.1 min on 16 vCPUs (AMD EPYC).", "r²SCAN+U single point (74 atoms, 48 k-points, spin-polarised): 6.5 min on 16 vCPUs (AMD EPYC).", "Together these used 2.8 vCPU-hours."]}}